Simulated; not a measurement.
{"subject": "A step of wet etching: the Si–Ge bond of SiH₂(GeH₃)–GeH₃, attacked in water by OH⁻, with no further water molecules", "context": "The cluster is a free molecule that stands for one site of SiGe, with no lattice to hold it. The etchant is met in TMAH, KOH and ammonia baths. Clusters and etchants are crossed systematically, so this needn't be a workable etch, and one step's rate isn't a film's etch rate.", "cluster_smiles": "[GeH3][SiH2:1][GeH3:2]", "etchant_smiles": "[OH-:3]", "numbered_atoms": "1 is the centre, 2 leaves it, and 3 or an atom like it attacks. Protons on N, O, S and halogens are free to move, so the names are of the starting forms.", "total_charge": -1, "method": {"search": "A learned potential (OrbMol-v2), with a correction for the solvent that we fitted to DFT, searched at random for the complexes, intermediates and saddles, with protons passing directly or by way of the other molecules. It kept only paths on which the named etchant breaks the named bond, though a water may bind the centre too, and which leave the cluster's other bonds whole. So an attack by another of the molecules, on another bond or on a capping group may be faster. Most of that search ran on a quicker network that we taught to copy the potential, which then refined the lowest. All structures are closed shells, so no path by way of radicals, or of the solid's own electrons and holes, was searched.", "structures_and_vibrations": "B3LYP-D4 in PySCF, in a C-PCM continuum of water with SMD's radii (but at least 2 Å for metals), then converged the lowest candidates, followed each saddle downhill to both its ends by relaxations in short steps, and gave the vibrations, by differences of its forces. Its basis is def2-SVP on H to F, and def2-TZVP on heavier atoms without the main groups' f functions, with diffuse functions on N, chalcogens and halogens. Every structure, vibration and energy here is from DFT or beyond. ", "energies": "Final energies are single points by PySCF, in the def2-TZVPD basis with density fitting, in SMD's continuum of water at 25 °C, with SMD18's radii for Br and I and at least 2 Å for each metal. Elements past Kr have def2's scalar-relativistic core potentials, and there is no other relativity, no spin–orbit coupling and no counterpoise correction. The second continuum is C-PCM, with 1.2 times the van der Waals radii (1.32 Å for H, and at least 2.4 Å for metals) and no surface tensions. The values in a vacuum are on the same structures. There most ions with two or more negative charges don't bind their last electrons, which only the basis holds in. CCSD(T) is a composite estimate of its basis limit in a vacuum, with ωB97M-V's solvation energy added: Hartree–Fock in quadruple zeta, MP2's correlation extrapolated from triple and quadruple zeta (both by PySCF), and Psi4's DLPNO-CCSD(T) less its local MP2 in triple zeta, with its normal cut-offs, but for a tight one on pairs and looser ones on triples. The bases are jun-cc-pV(n+d)Z for H, B to F and Al to Cl, cc-pwCVnZ for the d block, and aug-cc-pwCVnZ less its highest diffuse shell for the heavier p block, with core potentials from Cu on. The d block's outer cores and the heavier p block's d shells are correlated, and other cores are frozen. On 14 small reactions of ours, the local approximation was 0.014 eV (0.6% of their mean size) from canonical CCSD(T) on average, and at most 0.04 eV (3%), and bound every complex a little too weakly.", "charges_and_bond_orders": "Charges, Wiberg's bond orders (both in intrinsic atomic orbitals) and frontier levels are ωB97M-V's in SMD. Atoms are numbered by their lines in that point's own structure, and angles are in degrees.", "free_energies": "A free energy adds to each method's energy the zero-point and thermal terms of a rigid rotor and harmonic oscillator, with Grimme's free-rotor entropy for soft modes, at 1 mol/L. Each state is the lowest arrangement that was found for it, with no symmetry number or entropy of conformers, so values are for one bond. Changes of conformer and of hydrogen bonds, the moves of protons away from an intermediate's centre or within the reactants' and products' complexes, and a metal's uptake of water are all taken to be fast.", "barriers_and_rates": "The barrier is the largest rise in free energy along the path, from the separate reactants, their complex, or any intermediate that is reached before that rise's top. B3LYP-D4, with estimated thermal terms, judges which minima off the path are so reached. But where such a minimum seemed deep enough to raise the barrier, and its way in lay within about 30 kJ/mol of that top, ωB97M-V at 25 °C settles it for all methods. Every method's barrier is along the path that is lowest by ωB97M-V, which needn't be its own lowest. Rates are Eyring's, with no tunnelling or recrossing. The continuum is that of pure water at 25 °C at every temperature, which is a rough stand-in for a hot or concentrated bath, and its own entropy is counted in the energy. Bringing molecules together costs a gas's entropy here, so a barrier from the separate reactants probably grows too fast with temperature, by roughly 15 kJ/mol in 100 K, and these rates give no reliable activation energy."}, "known_errors": "These calculations missed their check against measurements, in every method. On 31 measured rates of molecules in water, ωB97M-V's barriers are 13 kJ/mol (17%) off on average, which is over a hundredfold in rate. It orders 49 of 53 clearly different pairs of molecules' rates rightly, but its differences are about as far off as the measured ones are large. Against 19 etch rates of Si, Ge and their compounds, each taken as one site's barrier, it's 27 kJ/mol (30%) off, and orders only 16 of 21 clear pairs rightly, so it doesn't predict selectivities. Its 22 activation energies are 30 kJ/mol (51%) too low on average. No molecule tested an oxidation, fluoride's attack on Si, or any bond of Si or Ge but Si–O, and nothing tested HfO₂, ZrO₂, a low-k film or any III–V compound but AlN. For bonds of Ge, ωB97M-V rightly makes SiGe slower than Si in TMAH, but with a barrier 40 kJ/mol (46%) too high. That of Ge in H₂O₂ is 57 (83%) too high, which wrongly makes it slower than Si there, though it really etches far faster. The continuum alone hydrates a small ion too weakly, so with few waters the separate reactants lie too high, by tens of kJ/mol where there are none, and the levels above them are too low. The barrier can still be much higher, with so little water to carry a proton or hydrate the group that leaves. Water's own path also runs in such a bath, so a barrier above water's doesn't mean that this etchant slows the step. In our own tests, three new searches in place of the one, with an earlier and less thorough way of following them up, moved 102 barriers by 4 kJ/mol (6%) on average, 13 of them by over 10, and by at most 26. Converging and vibrating the structures again in a triple-zeta basis on every atom moved 21 smaller cases' barriers by 1.2 kJ/mol (1.4%) on average, and by at most 4. The forces leave out the grid's response. Adding it, on a finer grid, moved 34 structures' free energies by 0.3 kJ/mol on average (0.4% of a typical barrier), and by at most 3.", "separate_reactants": {"about": "The zero of every level is the cluster alone at 1 mol/L, and the etchant together with its waters at 1 mol/L, each in the continuum.", "cluster": {"centre": "Si2", "centre's_charge": 0.28, "centre's_neighbours": [{"atoms": "Si2–Ge3", "group": "GeH₃, which leaves", "length_ang": 2.39, "bond_order": 1.0, "charge": 0.23}, {"atoms": "Si2–Ge1", "group": "GeH₃", "length_ang": 2.391, "bond_order": 1.0, "charge": 0.23, "angle_from_the_leaving_atom": 111}, {"atoms": "Si2–H7", "group": "H", "length_ang": 1.488, "bond_order": 0.96, "charge": -0.12, "angle_from_the_leaving_atom": 110}, {"atoms": "Si2–H8", "group": "H", "length_ang": 1.488, "bond_order": 0.96, "charge": -0.12, "angle_from_the_leaving_atom": 109}], "highest_filled_eV": -9.557, "lowest_empty_eV": 1.316}, "etchant_with_its_waters": {"molecules": "OH⁻", "highest_filled_eV": -9.125}}, "mechanism": "associative: the centre takes a new group, and the bond breaks afterwards", "lowest_path_found": [{"point": "the reactants' complex", "molecules": "Ge₂SiH₈ + OH⁻", "free_energy_at_25_C_kJ_per_mol": {"ωB97M-V": 15.6, "PBE0-D3(BJ)": 16.2, "r²SCAN-D4": 14.2, "LC-ωPBE-D3(BJ)": 17.2, "CCSD(T)": 16.0, "ωB97M-V in C-PCM": 18.0}, "energy_without_thermal_terms_by_ωB97M-V_kJ_per_mol": -8.4, "centre": "Si2", "centre's_charge": 0.28, "centre's_neighbours": [{"atoms": "Si2–Ge3", "group": "GeH₃, which leaves", "length_ang": 2.389, "bond_order": 1.0, "charge": 0.23}, {"atoms": "Si2–Ge1", "group": "GeH₃", "length_ang": 2.389, "bond_order": 1.0, "charge": 0.23, "angle_from_the_leaving_atom": 111}, {"atoms": "Si2–H8", "group": "H", "length_ang": 1.489, "bond_order": 0.96, "charge": -0.12, "angle_from_the_leaving_atom": 109}, {"atoms": "Si2–H9", "group": "H", "length_ang": 1.487, "bond_order": 0.96, "charge": -0.12, "angle_from_the_leaving_atom": 110}]}, {"point": "saddle 1", "what": "Between the two ends of its descents, Si2–O4 forms.", "unstable_mode_per_cm": "84i", "that_mode_mostly_changes": ["Si2–O4"], "free_energy_at_25_C_kJ_per_mol": {"ωB97M-V": 27.4, "PBE0-D3(BJ)": 31.4, "r²SCAN-D4": 25.1, "LC-ωPBE-D3(BJ)": 33.3, "CCSD(T)": 33.4, "ωB97M-V in C-PCM": 15.3}, "energy_without_thermal_terms_by_ωB97M-V_kJ_per_mol": -4.4, "centre": "Si2", "centre's_charge": 0.32, "centre's_neighbours": [{"atoms": "Si2–Ge3", "group": "GeH₃, which leaves", "length_ang": 2.38, "bond_order": 1.0, "charge": 0.23}, {"atoms": "Si2–Ge1", "group": "GeH₃", "length_ang": 2.381, "bond_order": 1.0, "charge": 0.23, "angle_from_the_leaving_atom": 113}, {"atoms": "Si2–O4", "group": "OH", "length_ang": 2.865, "bond_order": 0.06, "charge": -1.22, "hydrogen_bonds_accepted": 0, "angle_from_the_leaving_atom": 75}, {"atoms": "Si2–H8", "group": "H", "length_ang": 1.504, "bond_order": 0.91, "charge": -0.17, "angle_from_the_leaving_atom": 106}, {"atoms": "Si2–H9", "group": "H", "length_ang": 1.483, "bond_order": 0.96, "charge": -0.12, "angle_from_the_leaving_atom": 113}]}, {"point": "intermediate 1", "what": "an adduct", "molecules": "Ge₂SiH₉O⁻", "free_energy_at_25_C_kJ_per_mol": {"ωB97M-V": -15.3, "PBE0-D3(BJ)": -16.6, "r²SCAN-D4": -24.3, "LC-ωPBE-D3(BJ)": -0.8, "CCSD(T)": -13.7, "ωB97M-V in C-PCM": -54.6}, "energy_without_thermal_terms_by_ωB97M-V_kJ_per_mol": -49.3, "centre": "Si2", "centre's_charge": 0.71, "centre's_neighbours": [{"atoms": "Si2–Ge3", "group": "GeH₃, which leaves", "length_ang": 2.598, "bond_order": 0.6, "charge": -0.06}, {"atoms": "Si2–Ge1", "group": "GeH₃", "length_ang": 2.416, "bond_order": 0.9, "charge": 0.13, "angle_from_the_leaving_atom": 91}, {"atoms": "Si2–O4", "group": "OH", "length_ang": 1.723, "bond_order": 0.63, "charge": -0.94, "hydrogen_bonds_accepted": 0, "angle_from_the_leaving_atom": 84}, {"atoms": "Si2–H8", "group": "H", "length_ang": 1.554, "bond_order": 0.74, "charge": -0.28, "angle_from_the_leaving_atom": 174}, {"atoms": "Si2–H9", "group": "H", "length_ang": 1.505, "bond_order": 0.86, "charge": -0.2, "angle_from_the_leaving_atom": 89}]}, {"point": "saddle 2", "what": "Between the two ends of its descents, Si2–Ge3 breaks.", "unstable_mode_per_cm": "36i", "that_mode_mostly_changes": ["Si2–Ge3"], "free_energy_at_25_C_kJ_per_mol": {"ωB97M-V": -13.3, "PBE0-D3(BJ)": -12.1, "r²SCAN-D4": -19.6, "LC-ωPBE-D3(BJ)": 5.7, "CCSD(T)": -10.0, "ωB97M-V in C-PCM": -51.6}, "energy_without_thermal_terms_by_ωB97M-V_kJ_per_mol": -46.8, "centre": "Si2", "centre's_charge": 0.78, "centre's_neighbours": [{"atoms": "Si2–Ge3", "group": "GeH₃, which leaves", "length_ang": 2.856, "bond_order": 0.39, "charge": -0.21}, {"atoms": "Si2–Ge1", "group": "GeH₃", "length_ang": 2.389, "bond_order": 0.94, "charge": 0.16, "angle_from_the_leaving_atom": 85}, {"atoms": "Si2–O4", "group": "OH", "length_ang": 1.702, "bond_order": 0.67, "charge": -0.92, "hydrogen_bonds_accepted": 0, "angle_from_the_leaving_atom": 80}, {"atoms": "Si2–H8", "group": "H", "length_ang": 1.532, "bond_order": 0.79, "charge": -0.25, "angle_from_the_leaving_atom": 174}, {"atoms": "Si2–H9", "group": "H", "length_ang": 1.491, "bond_order": 0.88, "charge": -0.19, "angle_from_the_leaving_atom": 82}]}, {"point": "intermediate 2", "what": "an intermediate with the bond broken and a new group on the centre", "molecules": "GeSiH₆O + GeH₃⁻", "free_energy_at_25_C_kJ_per_mol": {"ωB97M-V": -49.8, "PBE0-D3(BJ)": -44.0, "r²SCAN-D4": -53.3, "LC-ωPBE-D3(BJ)": -28.2, "CCSD(T)": -47.0, "ωB97M-V in C-PCM": -87.3}, "energy_without_thermal_terms_by_ωB97M-V_kJ_per_mol": -77.2, "centre": "Si2", "centre's_charge": 0.9, "centre's_neighbours": [{"atoms": "Si2–Ge3", "group": "GeH₃, which leaves", "length_ang": 4.134, "bond_order": 0, "charge": -0.4}, {"atoms": "Si2–Ge1", "group": "GeH₃", "length_ang": 2.394, "bond_order": 0.95, "charge": 0.16, "angle_from_the_leaving_atom": 72}, {"atoms": "Si2–O4", "group": "OH", "length_ang": 1.659, "bond_order": 0.77, "charge": -0.93, "hydrogen_bonds_accepted": 0, "angle_from_the_leaving_atom": 50}, {"atoms": "Si2–H8", "group": "H", "length_ang": 1.485, "bond_order": 0.92, "charge": -0.16, "angle_from_the_leaving_atom": 150}, {"atoms": "Si2–H9", "group": "H", "length_ang": 1.49, "bond_order": 0.89, "charge": -0.19, "angle_from_the_leaving_atom": 100}]}, {"point": "saddle 3", "what": "Between the two ends of its descents, H13 moves from O4 to Ge3.", "unstable_mode_per_cm": "1333i", "that_mode_mostly_changes": ["O4–H13", "Ge3–H13"], "free_energy_at_25_C_kJ_per_mol": {"ωB97M-V": -24.3, "PBE0-D3(BJ)": -24.7, "r²SCAN-D4": -41.1, "LC-ωPBE-D3(BJ)": -10.7, "CCSD(T)": -21.8, "ωB97M-V in C-PCM": -59.3}, "energy_without_thermal_terms_by_ωB97M-V_kJ_per_mol": -43.5, "centre": "Si2", "centre's_charge": 0.91, "centre's_neighbours": [{"atoms": "Si2–Ge3", "group": "GeH₄, which leaves", "length_ang": 4.094, "bond_order": 0, "charge": -0.05}, {"atoms": "Si2–Ge1", "group": "GeH₃", "length_ang": 2.406, "bond_order": 0.92, "charge": 0.12, "angle_from_the_leaving_atom": 71}, {"atoms": "Si2–O4", "group": "O", "length_ang": 1.62, "bond_order": 0.9, "charge": -1.07, "hydrogen_bonds_accepted": 1, "angle_from_the_leaving_atom": 42}, {"atoms": "Si2–H8", "group": "H", "length_ang": 1.497, "bond_order": 0.88, "charge": -0.2, "angle_from_the_leaving_atom": 128}, {"atoms": "Si2–H9", "group": "H", "length_ang": 1.497, "bond_order": 0.88, "charge": -0.21, "angle_from_the_leaving_atom": 125}], "other_changing_bonds": [{"atoms": "Ge3–H13", "length_ang": 1.778, "bond_order": 0.62}, {"atoms": "O4–H13", "length_ang": 1.318, "bond_order": 0.32}]}, {"point": "the products' complex", "molecules": "GeSiH₅O⁻ + GeH₄", "free_energy_at_25_C_kJ_per_mol": {"ωB97M-V": -79.5, "PBE0-D3(BJ)": -64.2, "r²SCAN-D4": -80.3, "LC-ωPBE-D3(BJ)": -68.1, "CCSD(T)": -76.8, "ωB97M-V in C-PCM": -99.9}, "energy_without_thermal_terms_by_ωB97M-V_kJ_per_mol": -104.0, "centre": "Si2", "centre's_charge": 0.93, "centre's_neighbours": [{"atoms": "Si2–Ge3", "group": "GeH₄, which leaves", "length_ang": 4.138, "bond_order": 0, "charge": 0.38}, {"atoms": "Si2–Ge1", "group": "GeH₃", "length_ang": 2.415, "bond_order": 0.88, "charge": 0.09}, {"atoms": "Si2–O4", "group": "O", "length_ang": 1.592, "bond_order": 1.03, "charge": -1.23, "hydrogen_bonds_accepted": 0}, {"atoms": "Si2–H8", "group": "H", "length_ang": 1.508, "bond_order": 0.85, "charge": -0.23}, {"atoms": "Si2–H9", "group": "H", "length_ang": 1.506, "bond_order": 0.84, "charge": -0.24}]}], "barrier": {"at_25_C_kJ_per_mol": {"ωB97M-V": 27.4, "PBE0-D3(BJ)": 31.4, "r²SCAN-D4": 25.1, "LC-ωPBE-D3(BJ)": 33.3, "CCSD(T)": 33.4, "ωB97M-V in C-PCM": 28.0}, "range_over_the_methods_kJ_per_mol": 8.3, "that_range_as_percent_of_ωB97M-V's_barrier": 30, "by_ωB97M-V_it_runs": "from the separate reactants to saddle 1", "its_parts_by_ωB97M-V_kJ_per_mol": {"energy_in_a_vacuum": -124.4, "the_continuum": 120.0, "zero_point_energy": 4.4, "thermal_enthalpy": -0.2, "minus_T_times_entropy": 27.5}, "the_same_rise_by_the_structures'_B3LYP-D4_kJ_per_mol": 31.4}, "rates": [{"celsius": 25, "barrier_by_ωB97M-V_kJ_per_mol": 27.4, "log10_of_the_rate_per_second_with_1_mol_per_L_of_etchant": {"ωB97M-V": 8.0, "PBE0-D3(BJ)": 7.3, "r²SCAN-D4": 8.4, "LC-ωPBE-D3(BJ)": 7.0, "CCSD(T)": 7.0, "ωB97M-V in C-PCM": 7.9}, "log10_of_the_dilute_rate_constant_from_the_separate_reactants_by_ωB97M-V_L_per_mol_s": 8.0}, {"celsius": 80, "barrier_by_ωB97M-V_kJ_per_mol": 32.6, "log10_of_the_rate_per_second_with_1_mol_per_L_of_etchant": {"ωB97M-V": 8.0, "PBE0-D3(BJ)": 7.5, "r²SCAN-D4": 8.4, "LC-ωPBE-D3(BJ)": 7.2, "CCSD(T)": 7.2, "ωB97M-V in C-PCM": 8.6}}], "another_path": {"mechanism": "direct: no adduct of the new group was found to lie on the path", "points": ["the reactants' complex", {"point": "saddle 4", "what": "Between the two ends of its descents, Si2–O4 forms and Si2–Ge3 breaks.", "unstable_mode_per_cm": "102i", "that_mode_mostly_changes": ["Si2–O4"], "free_energy_at_25_C_kJ_per_mol": {"ωB97M-V": 32.5, "PBE0-D3(BJ)": 35.0, "r²SCAN-D4": 29.5, "LC-ωPBE-D3(BJ)": 38.4, "CCSD(T)": 35.8, "ωB97M-V in C-PCM": 19.5}, "energy_without_thermal_terms_by_ωB97M-V_kJ_per_mol": 2.2, "centre": "Si2", "centre's_charge": 0.36, "centre's_neighbours": [{"atoms": "Si2–Ge3", "group": "GeH₃, which leaves", "length_ang": 2.415, "bond_order": 0.93, "charge": 0.16}, {"atoms": "Si2–Ge1", "group": "GeH₃", "length_ang": 2.38, "bond_order": 0.99, "charge": 0.23, "angle_from_the_leaving_atom": 106}, {"atoms": "Si2–O4", "group": "OH", "length_ang": 2.765, "bond_order": 0.09, "charge": -1.22, "hydrogen_bonds_accepted": 0, "angle_from_the_leaving_atom": 178}, {"atoms": "Si2–H8", "group": "H", "length_ang": 1.482, "bond_order": 0.95, "charge": -0.13, "angle_from_the_leaving_atom": 104}, {"atoms": "Si2–H9", "group": "H", "length_ang": 1.482, "bond_order": 0.95, "charge": -0.13, "angle_from_the_leaving_atom": 104}]}, "intermediate 2", "saddle 3", "the products' complex"], "barrier_at_25_C_kJ_per_mol": {"ωB97M-V": 32.5, "PBE0-D3(BJ)": 35.0, "r²SCAN-D4": 29.5, "LC-ωPBE-D3(BJ)": 38.4, "CCSD(T)": 35.8, "ωB97M-V in C-PCM": 28.0}}, "net_reaction": {"about": "That bond's reaction with the neutral reagent, between separate molecules in the continuum with no explicit water, each at 1 mol/L but for water, which is pure. Against eight measured equilibria, ωB97M-V's net reactions are 28 kJ/mol (109%) too favourable for the four in which HF replaces a borate's OH, and 6 (47%) off on average for the rest.", "smiles": "O + [GeH3][SiH2][GeH3] >> O[SiH2][GeH3] + [GeH4]", "free_energy_at_25_C_kJ_per_mol": {"ωB97M-V": -59.7, "PBE0-D3(BJ)": -43.1, "r²SCAN-D4": -55.2, "LC-ωPBE-D3(BJ)": -50.8, "CCSD(T)": -54.7, "ωB97M-V in C-PCM": -63.8}, "energy_without_thermal_terms_by_ωB97M-V_kJ_per_mol": -42.2}, "starts_in_the_search": 16271, "series": ["Si–GeH₃, with H or GeH₃ on the centre, in which what changes is the number of GeH₃ groups on the centre", "Si(GeH₃)–GeH₃, with H or OH on the centre, in which what changes is the number of OH groups on the centre", "Si(GeH₃)–GeH₃, with H or F on the centre, in which what changes is the number of F groups on the centre", "MH₂ with two M′H₃ groups, one of which leaves, in which what changes is the elements M and M′", "SiH₂(GeH₃)–GeH₃ with each etchant"], "structures_ang": {"the separate cluster": ["Ge -1.961 -0.333 0.190", "Si 0.163 0.576 0.803", "Ge 1.845 -0.081 -0.761", "H -2.370 0.162 -1.212", "H -1.897 -1.874 0.157", "H -3.062 0.081 1.189", "H 0.534 0.108 2.167", "H 0.075 2.062 0.844", "H 1.973 -1.617 -0.805", "H 3.225 0.506 -0.394", "H 1.476 0.410 -2.177"], "the reactants' complex": ["Ge 1.446 0.551 1.247", "Si 0.161 0.959 -0.725", "Ge -0.549 -1.101 -1.706", "O -2.561 -0.225 1.955", "H 0.654 -0.321 2.244", "H 1.830 1.867 1.957", "H 2.747 -0.197 0.888", "H 0.997 1.704 -1.708", "H -1.017 1.806 -0.401", "H -1.265 -1.985 -0.666", "H 0.672 -1.880 -2.240", "H -1.516 -0.861 -2.885", "H -1.601 -0.318 2.040"], "saddle 1": ["Ge -0.411 1.992 -0.107", "Si 1.120 0.184 0.141", "Ge 0.077 -1.837 0.841", "O -0.556 -0.597 -2.048", "H -0.263 2.700 -1.471", "H -1.874 1.518 0.024", "H -0.199 3.078 0.982", "H 2.059 0.580 1.247", "H 2.002 0.005 -1.038", "H 0.480 -3.040 -0.038", "H 0.461 -2.208 2.300", "H -1.462 -1.722 0.811", "H -1.434 -0.652 -1.644"], "intermediate 1": ["Ge 1.492 -1.216 -0.217", "Si -0.363 -0.220 0.967", "Ge -1.104 1.027 -1.189", "O -0.390 1.359 1.658", "H 1.237 -1.513 -1.721", "H 2.723 -0.264 -0.209", "H 2.021 -2.546 0.398", "H 0.080 -0.809 2.334", "H -1.570 -1.107 0.821", "H -0.094 1.961 -1.958", "H -2.371 1.966 -1.134", "H -1.524 0.042 -2.346", "H -0.136 1.320 2.596"], "saddle 2": ["Ge 1.491 -1.214 -0.176", "Si -0.328 -0.349 1.110", "Ge -1.022 1.058 -1.277", "O -0.339 1.244 1.708", "H 1.014 -1.783 -1.535", "H 2.507 -0.093 -0.515", "H 2.319 -2.340 0.513", "H -0.004 -0.978 2.468", "H -1.609 -1.059 0.829", "H -0.075 2.052 -2.085", "H -2.291 2.018 -1.185", "H -1.515 0.187 -2.516", "H -0.146 1.256 2.661"], "intermediate 2": ["Ge 1.015 1.001 1.241", "Si 0.234 1.730 -0.901", "Ge -1.007 -2.173 -0.336", "O 0.099 0.483 -1.986", "H 1.470 2.215 2.084", "H -0.080 0.267 2.042", "H 2.221 0.048 1.105", "H 1.194 2.697 -1.491", "H -1.067 2.436 -0.723", "H -2.162 -1.908 0.739", "H -1.640 -3.537 -0.884", "H -0.020 -2.884 0.702", "H -0.256 -0.374 -1.590"], "saddle 3": ["Ge -0.729 -1.362 1.030", "Si -0.094 0.828 1.799", "Ge 0.679 0.527 -2.210", "O 0.470 1.778 0.614", "H -1.881 -1.337 -0.004", "H 0.434 -2.142 0.370", "H -1.224 -2.237 2.211", "H -1.306 1.395 2.471", "H 0.904 0.607 2.893", "H -0.615 -0.146 -2.795", "H 1.723 -0.633 -2.393", "H 1.081 1.475 -3.398", "H 0.557 1.247 -0.589"], "the products' complex": ["Ge 0.656 1.247 -1.570", "Si 0.019 1.713 0.713", "Ge -0.608 -2.377 0.771", "O -1.440 1.203 1.093", "H -0.321 1.870 -2.605", "H 2.057 1.808 -1.945", "H 0.710 -0.262 -1.924", "H 0.218 3.202 0.838", "H 1.135 1.134 1.542", "H -1.379 -2.144 2.081", "H -0.331 -3.886 0.612", "H -1.445 -1.888 -0.421", "H 0.729 -1.621 0.815"], "saddle 4": ["Ge -0.789 -1.163 1.031", "Si 0.592 0.482 0.007", "Ge -0.545 1.104 -2.031", "O 1.929 -0.152 2.342", "H -1.364 -0.665 2.374", "H -0.025 -2.478 1.292", "H -2.004 -1.525 0.134", "H 0.702 1.753 0.760", "H 1.903 -0.024 -0.465", "H -0.749 -0.102 -2.985", "H 0.201 2.180 -2.865", "H -1.962 1.679 -1.773", "H 2.111 -1.089 2.181"]}, "run_times": ["search by a learned potential (OrbMol-v2) plus a model of solvation, 2 runs (11 to 13 atoms): 15 to 746 s each on 16 vCPUs (AMD EPYC, Intel Xeon).", "convergence of saddles, with the descents to their ends, by B3LYP-D4 in C-PCM water, in PySCF, 4 runs (13 atoms): 266 to 350 s each on 4 vCPUs (Intel Xeon).", "relaxation of the lowest candidates by B3LYP-D4 in C-PCM water, in PySCF, 9 runs (2 to 13 atoms): 13 to 278 s each on 4 vCPUs (AMD EPYC, Intel Xeon).", "vibrations by B3LYP-D4 in C-PCM water, in PySCF, 8 runs (13 atoms): 102 to 153 s each on 16 vCPUs (AMD EPYC, Intel Xeon).", "vibrations by B3LYP-D4 in C-PCM water, in PySCF, 5 runs (2 to 11 atoms): 4 to 201 s each on 4 vCPUs (AMD EPYC).", "search by a learned potential (OrbMol-v2) plus a model of solvation, 4 runs (2 to 9 atoms): 10 to 30 s each on 4 vCPUs (AMD EPYC).", "def2-TZVPD single points in PySCF, in four functionals in SMD water, and in ωB97M-V also in C-PCM and a vacuum, 13 runs (2 to 13 atoms): 11 to 177 s each on 4 vCPUs (AMD EPYC, Intel Xeon)."]}